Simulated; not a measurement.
{"formula": "Ni(SCN)2", "space_group": "C2/m", "property": "effective masses", "method": {"name": "r²SCAN+rVV10 without spin–orbit coupling or phonons, as the bare bands' conductivity masses, averaged over each edge's carriers at 300 K", "program": "The DFT code and BoltzTraP2 26.3.1", "known_error": "We have no test on magnets or on bands as narrow as its electrons', whose masses depend strongly on the functional, and whose real carriers often hop as small polarons."}, "notes": ["The layers lie in the ab plane.", "A carrier's mass is the harmonic mean over directions.", "The distance to the next band is the least at one k-point, among the states within 0.1 eV of the edge.", "The moments are held in their order, which a real crystal may have lost at 300 K. Another order, even of nearly the same energy, can halve or double a heavy mass.", "Values are capped at 50 mₑ. A heavier mass is only rough, and the interpolation's noise can make it far too light.", "The remaining notes are on the crystal's structure and ground state.", "Without a U, the gap in r²SCAN+rVV10 of a compound with moments on an open d shell can be several times too narrow.", "r²SCAN+rVV10 can choose the wrong magnetic order, or give one to a crystal that really has none."], "caution": "Some of these results are doubtful; see the notes after them.", "values": {"electron_mass_mₑ": 3.6, "electron_masses_by_direction_mₑ": {"along b": 1.3, "at 2° from the normal to the bc plane": 13, "at 2° from c": 44}, "electron_mass_within_layers_mₑ": 2.5, "electron_density_of_states_mass_mₑ": 9.8, "effective_density_of_conduction_states_at_300_K_per_cm3": 7.8e+20, "distance_to_the_next_conduction_band_of_its_spin_eV": 0.48, "hole_mass_mₑ": 1.1, "hole_masses_by_direction_mₑ": {"along b": 0.49, "along a": 1.7, "normal to the ab plane": "over 50"}, "hole_mass_within_layers_mₑ": 0.76, "hole_density_of_states_mass_mₑ": 2.1, "effective_density_of_valence_states_at_300_K_per_cm3": 7.6e+19, "distance_to_the_next_valence_band_of_its_spin_eV": 0.12}, "structure": {"cell": {"a": 10.399, "b": 3.607, "c": 6.087, "beta": 106.73}, "sites": [["Ni", "2a", 0, 0, 0], ["C", "4i", 0.2347, 0, 0.7869], ["N", "4i", 0.1327, 0, 0.8304], ["S", "4i", 0.3812, 0, 0.7349]], "relaxed_in": "r²SCAN+rVV10", "starting_structure": "a measured one from the Crystallography Open Database"}, "ground_state": {"method": "r²SCAN+rVV10", "program": "dft", "energy_above_hull_meV_per_atom": 313, "magnetic_order": "antiferromagnetic"}, "notes_on_the_results": {"notes": ["Holes: 0.49 mₑ along b, 1.70 along a and 1500 normal to the ab plane, with a harmonic mean of 1.14. Within the layers the mass runs from 0.49 mₑ along b to 1.70 along a, with a harmonic mean of 0.76. Their density-of-states mass, with all bands and valleys, is 2.09 mₑ. At the edge's own wavevector, the next band of its spin lies 0.39 eV lower. Among the states within 0.1 eV of the edge, that vertical distance falls to about 0.12 eV.", "The gap of these bands, 1.48 eV, is well under HSE06's, 2.95, but HSE06 can overstate the gaps of such compounds, so either may be the nearer.", "The magnetic cell is twice as large as the crystal's primitive cell. That folds the bands, so the next band can be the same one, brought from another wavevector."]}, "run_times": {"this_property": ["r²SCAN+rVV10 single point with band energies, 6 runs (14 atoms, 180 k-points, spin-polarised): from 9 s (bands at 1 k-point) to 32 s (bands at 320 k-points) on 16 vCPUs (AMD EPYC), summing to 2.0 min.", "BoltzTraP2, band interpolation and Boltzmann transport (14 atoms, 6 bands, 587 irreducible k-points): 12 s on 4 vCPUs (AMD EPYC).", "Together these used 33 vCPU-minutes."]}}